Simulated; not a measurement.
{"formula": "Nd2CuO4", "space_group": "I4/mmm", "property": "relaxed structure and ground state", "method": {"name": "BLYP", "program": "our DFT code", "in_general": "The crystal is relaxed with density functional theory in our DFT code, a plane-wave PAW code, using BLYP, a GGA functional, with spin. DFT starts from a learned potential's guess (PET-MAD or PET-OMat) where that lies near the starting structure, and from the starting structure too where the guess goes far. A few collinear magnetic orders are tried wherever a moment survives, and the relaxation keeps the starting symmetry unless such an order lowers it. All this is at 0 K, for perfectly ordered crystals, without zero-point energy, spin–orbit coupling, a Hubbard U or long-range dispersion forces.", "caveats": ["Holding 4f in the core can leave false steps in formation energy against La and Lu, which keep it in the valence. We haven't measured them in BLYP. A frozen 4f shell overstates the lanthanides' contraction. In our r²SCAN tests against measured cells, insulators' volumes were typically 2% too large with Pr or Nd and 1 to 2% too small with Dy to Tm, against 0.5% too large with Y, La or Lu.", "Our PAW files hold the 4f electrons of Nd in the core, as those of a trivalent ion, so its 4f moments and levels are left out unless a method treats that shell by name."]}, "notes": ["Nd is calculated as trivalent, with its 4f electrons held in the core, so their moment and levels are left out. Its PAW file is pslibrary's, regenerated by Quantum ESPRESSO 7.5's atomic code with an added f projector that was set by agreement with VASP.", "Holding 4f in the core can leave false steps in formation energy against La and Lu, which keep it in the valence. We haven't measured them in BLYP. A frozen 4f shell overstates the lanthanides' contraction. In our r²SCAN tests against measured cells, insulators' volumes were typically 2% too large with Pr or Nd and 1 to 2% too small with Dy to Tm, against 0.5% too large with Y, La or Lu."], "structure": {"cell": {"a": 4.025, "c": 12.551}, "sites": [["Nd", "4e", 0, 0, 0.3495], ["Cu", "2a", 0, 0, 0], ["O", "4c", 0, 0.5, 0], ["O", "4d", 0, 0.5, 0.25]], "relaxed_in": "BLYP", "starting_structure": "a measured one from the Crystallography Open Database", "before_relaxation": {"space_group": "I4/mmm", "cell": {"a": 3.949, "c": 12.187}, "sites": [["Nd", "4e", 0, 0, 0.3511], ["Cu", "2a", 0, 0, 0], ["O", "4c", 0, 0.5, 0], ["O", "4d", 0, 0.5, 0.25]]}}, "values": {"volume_Å3_per_atom": 14.52, "density_g_per_cm3": 6.8, "formation_energy_eV_per_atom": -2.662, "band_gap_eV": 0.0, "magnetic_order_without_4f_moments": "none"}, "measured": ["Measured at 293 K: a = 3.949 Å and c = 12.187 Å (Makarova et al., Acta Crystallographica B, 1996; COD 2101454). The relaxed volume is 7.0% larger. In the measured cell, the relaxed fractional coordinates put every atom within 0.02 Å of its measured place."], "notes_on_the_results": {"notes": ["Relaxed Nd₂CuO₄: space group I4/mmm, 7 atoms in the primitive cell, 14.52 Å³ per atom, 6.80 g/cm³", "Neighbours: Nd has 8 O (4 at 2.37 and 4 at 2.76 Å) [NdO₈ cube]. Cu has 4 O at 2.01 Å [CuO₄ square]. O1 has 2 Cu at 2.01 Å (180° apart) and 4 Nd at 2.76 Å. O2 has 4 Nd at 2.37 Å. The shortest Nd–Cu distance is 3.42 Å and Nd–Nd 3.78 Å.", "Formation energy: −2.662 eV per atom, from double hcp Nd (space group P6_3/mmc), fcc Cu (space group Fm-3m) and O₂ molecules.", "Magnetism: no moments. Nd's 4f moment is left out, since its 4f electrons are held in the core.", "This is the lowest state found from five collinear starts. On the structure relaxed from parallel spins, rougher runs with fewer k-points give the states these energies in meV per Cu, by the share of Cu–Cu pairs that are opposed: all at 4.02 Å (0.2 μB on Cu), −8.8; no moments, 0. With each relaxed and with the full k-points, none of them keeps its moments.", "Band gap (BLYP): none, so it is a metal. The density of states at the Fermi level, averaged over about 0.1 eV, is 0.11 per eV per atom."]}, "run_times": {"this_calculation": ["Our DFT code, BLYP single point, 10 runs: from 3 s (7 atoms, 256 k-points, light settings) to 21 s (14 atoms, 144 k-points, spin-polarised, light settings) on 4 vCPUs (Intel Xeon), summing to 82 s.", "Our DFT code, BLYP single point, 4 runs (14 atoms, 432 k-points, spin-polarised): 7 to 61 s each on 16 vCPUs, summing to 2.2 min.", "Our DFT code, BLYP relaxation (7 atoms, 400 k-points, 7 steps): 22 s on 4 vCPUs (Intel Xeon).", "Our DFT code, BLYP single point with band energies (7 atoms, 512 k-points, bands at 187 k-points): 8 s on 4 vCPUs (Intel Xeon).", "Together these used 43 vCPU-minutes."]}}